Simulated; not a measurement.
{"formula": "C18H17N3", "space_group": "P-1", "property": "electric field gradients and quadrupole couplings", "method": {"name": "r²SCAN+rVV10", "program": "dft", "known_error": "In our tests on 74 crystals, 83 quadrupole couplings of various elements lay typically 10% from the measured ones, and within 25% four times in five, though small ones can be far off."}, "notes": ["The gradients are for atoms at rest. Vzz is the tensor's principal value of largest size. A coupling is the size of eQVzz/h, for the isotope's tabulated quadrupole moment Q (Stone, IAEA, INDC(NDS)-0833, 2021). A site's number counts its element's sites in the structure's order.", "Our tests had no ²H, and no ¹⁴N in a molecule. Where water or a CH₃, NH₃ or NH₄ group turns, a measured coupling is an average, and can be far smaller."], "caution": "Some of these results are doubtful; see the notes after them.", "values": {"sites": {"C1": {"Vzz_1e21_V_per_m2": 3.5, "asymmetry": 0.31}, "C2": {"Vzz_1e21_V_per_m2": 2.96, "asymmetry": 0.37}, "C3": {"Vzz_1e21_V_per_m2": 2.12, "asymmetry": 0.36}, "C4": {"Vzz_1e21_V_per_m2": -3.45, "asymmetry": 0.07}, "C5": {"Vzz_1e21_V_per_m2": 3.0, "asymmetry": 0.18}, "C6": {"Vzz_1e21_V_per_m2": 4.25, "asymmetry": 0.2}, "C7": {"Vzz_1e21_V_per_m2": 1.82, "asymmetry": 0.57}, "C8": {"Vzz_1e21_V_per_m2": 2.71, "asymmetry": 0.54}, "C9": {"Vzz_1e21_V_per_m2": 4.41, "asymmetry": 0.18}, "C10": {"Vzz_1e21_V_per_m2": 3.75, "asymmetry": 0.03}, "C11": {"Vzz_1e21_V_per_m2": -3.29, "asymmetry": 0.05}, "C12": {"Vzz_1e21_V_per_m2": 0.6, "asymmetry": 0.43}, "C13": {"Vzz_1e21_V_per_m2": 0.94, "asymmetry": 0.86}, "C14": {"Vzz_1e21_V_per_m2": 3.08, "asymmetry": 0.13}, "C15": {"Vzz_1e21_V_per_m2": 3.38, "asymmetry": 0.51}, "C16": {"Vzz_1e21_V_per_m2": -0.56, "asymmetry": 0.89}, "C17": {"Vzz_1e21_V_per_m2": 0.64, "asymmetry": 0.47}, "C18": {"Vzz_1e21_V_per_m2": 0.56, "asymmetry": 0.51}, "H1": {"Vzz_1e21_V_per_m2": 2.86, "asymmetry": 0.06, "isotope": "2H", "quadrupole_coupling_size_MHz": 0.197, "highest_NQR_line_MHz": 0.151}, "H2": {"Vzz_1e21_V_per_m2": 2.8, "asymmetry": 0.1, "isotope": "2H", "quadrupole_coupling_size_MHz": 0.194, "highest_NQR_line_MHz": 0.15}, "H3": {"Vzz_1e21_V_per_m2": 2.85, "asymmetry": 0.07, "isotope": "2H", "quadrupole_coupling_size_MHz": 0.197, "highest_NQR_line_MHz": 0.151}, "H4": {"Vzz_1e21_V_per_m2": 2.81, "asymmetry": 0.05, "isotope": "2H", "quadrupole_coupling_size_MHz": 0.194, "highest_NQR_line_MHz": 0.148}, "H5": {"Vzz_1e21_V_per_m2": 2.8, "asymmetry": 0.04, "isotope": "2H", "quadrupole_coupling_size_MHz": 0.194, "highest_NQR_line_MHz": 0.147}, "H6": {"Vzz_1e21_V_per_m2": 2.67, "asymmetry": 0.03, "isotope": "2H", "quadrupole_coupling_size_MHz": 0.185, "highest_NQR_line_MHz": 0.14}, "H7": {"Vzz_1e21_V_per_m2": 2.68, "asymmetry": 0.04, "isotope": "2H", "quadrupole_coupling_size_MHz": 0.185, "highest_NQR_line_MHz": 0.141}, "H8": {"Vzz_1e21_V_per_m2": 2.85, "asymmetry": 0.04, "isotope": "2H", "quadrupole_coupling_size_MHz": 0.197, "highest_NQR_line_MHz": 0.15}, "H9": {"Vzz_1e21_V_per_m2": 2.69, "asymmetry": 0.03, "isotope": "2H", "quadrupole_coupling_size_MHz": 0.186, "highest_NQR_line_MHz": 0.141}, "H10": {"Vzz_1e21_V_per_m2": 2.74, "asymmetry": 0.03, "isotope": "2H", "quadrupole_coupling_size_MHz": 0.19, "highest_NQR_line_MHz": 0.144}, "H11": {"Vzz_1e21_V_per_m2": 2.78, "asymmetry": 0.04, "isotope": "2H", "quadrupole_coupling_size_MHz": 0.192, "highest_NQR_line_MHz": 0.146}, "H12": {"Vzz_1e21_V_per_m2": 2.64, "asymmetry": 0.04, "isotope": "2H", "quadrupole_coupling_size_MHz": 0.183, "highest_NQR_line_MHz": 0.139}, "H13": {"Vzz_1e21_V_per_m2": 2.75, "asymmetry": 0.02, "isotope": "2H", "quadrupole_coupling_size_MHz": 0.19, "highest_NQR_line_MHz": 0.144}, "H14": {"Vzz_1e21_V_per_m2": 2.93, "asymmetry": 0.05, "isotope": "2H", "quadrupole_coupling_size_MHz": 0.202, "highest_NQR_line_MHz": 0.154}, "H15": {"Vzz_1e21_V_per_m2": 2.75, "asymmetry": 0.04, "isotope": "2H", "quadrupole_coupling_size_MHz": 0.19, "highest_NQR_line_MHz": 0.144}, "H16": {"Vzz_1e21_V_per_m2": 2.77, "asymmetry": 0.03, "isotope": "2H", "quadrupole_coupling_size_MHz": 0.192, "highest_NQR_line_MHz": 0.145}, "H17": {"Vzz_1e21_V_per_m2": 2.77, "asymmetry": 0.07, "isotope": "2H", "quadrupole_coupling_size_MHz": 0.191, "highest_NQR_line_MHz": 0.146}, "N1": {"Vzz_1e21_V_per_m2": -7.71, "asymmetry": 0.35, "Vzz_axis": "towards a neighbouring C", "isotope": "14N", "quadrupole_coupling_size_MHz": 3.81, "highest_NQR_line_MHz": 3.19}, "N2": {"Vzz_1e21_V_per_m2": -10.0, "asymmetry": 0.3, "Vzz_axis": "at 57° to its shortest bond (to C)", "isotope": "14N", "quadrupole_coupling_size_MHz": 4.96, "highest_NQR_line_MHz": 4.09}, "N3": {"Vzz_1e21_V_per_m2": -7.95, "asymmetry": 0.31, "Vzz_axis": "towards a neighbouring C", "isotope": "14N", "quadrupole_coupling_size_MHz": 3.93, "highest_NQR_line_MHz": 3.25}}}, "structure": {"cell": {"a": 8.429, "b": 9.398, "c": 9.498, "alpha": 90.21, "beta": 70.42, "gamma": 87.38}, "sites": [["C", "2i", 0.0055, 0.097, 0.1475], ["C", "2i", 0.0272, 0.0046, 0.7475], ["C", "2i", 0.0437, 0.8084, 0.3964], ["C", "2i", 0.0627, 0.3621, 0.3417], ["C", "2i", 0.0765, 0.6958, 0.9763], ["C", "2i", 0.0969, 0.9022, 0.2817], ["C", "2i", 0.1021, 0.6218, 0.553], ["C", "2i", 0.1225, 0.8031, 0.8704], ["C", "2i", 0.1551, 0.7057, 0.4276], ["C", "2i", 0.1989, 0.596, 0.9857], ["C", "2i", 0.2064, 0.5114, 0.5818], ["C", "2i", 0.2801, 0.9085, 0.1904], ["C", "2i", 0.3293, 0.6862, 0.3177], ["C", "2i", 0.3633, 0.607, 0.8902], ["C", "2i", 0.3984, 0.7182, 0.7892], ["C", "2i", 0.4011, 0.8297, 0.2573], ["C", "2i", 0.4232, 0.9176, 0.3844], ["C", "2i", 0.4265, 0.1957, 0.8631], ["H", "2i", 0.0534, 0.3086, 0.9508], ["H", "2i", 0.0889, 0.1883, 0.5356], ["H", "2i", 0.1334, 0.1123, 0.0751], ["H", "2i", 0.1578, 0.0162, 0.6791], ["H", "2i", 0.167, 0.5112, 0.0658], ["H", "2i", 0.2981, 0.8642, 0.0786], ["H", "2i", 0.3129, 0.0202, 0.1739], ["H", "2i", 0.3027, 0.9455, 0.4708], ["H", "2i", 0.3209, 0.6202, 0.2251], ["H", "2i", 0.3406, 0.2532, 0.8164], ["H", "2i", 0.3745, 0.0928, 0.9019], ["H", "2i", 0.414, 0.6286, 0.3657], ["H", "2i", 0.4333, 0.2563, 0.9593], ["H", "2i", 0.4634, 0.5317, 0.8921], ["H", "2i", 0.4866, 1.015, 0.3418], ["H", "2i", 0.5007, 0.8566, 0.4371], ["H", "2i", 0.4737, 0.2711, 0.2865], ["N", "2i", 0.1973, 0.3504, 0.2542], ["N", "2i", 0.2827, 0.814, 0.7786], ["N", "2i", 0.2876, 0.4179, 0.6061]], "relaxed_in": "r²SCAN+rVV10", "starting_structure": "a measured one from the Crystallography Open Database"}, "ground_state": {"method": "r²SCAN+rVV10", "program": "dft", "energy_above_hull_meV_per_atom": 211, "magnetic_order": "none"}, "notes_on_the_results": {"notes": ["By Löwdin's projections, N1's p orbital along the axis of Vzz holds 1.49 electrons, and the two across it 1.12 each on average; N2's p orbital along the axis of Vzz holds 1.62 electrons, and the two across it 1.14 each on average; N3's p orbital along the axis of Vzz holds 1.49 electrons, and the two across it 1.11 each on average. These counts move charge from anions to cations, so they compare only between sites with like neighbours, and to about 0.03 electron. In our tests such counts followed large changes of a gradient, but not always those of about 10%.", "Where the asymmetry is near 1, Vzz's sign and axis say little.", "The remaining notes are on the crystal's structure and ground state.", "In our tests on crystals of molecules, so narrow a gap in r²SCAN+rVV10 was typically 25 to 40% narrower than HSE06's, which may itself be too narrow."]}, "run_times": {"this_property": ["r²SCAN+rVV10 single point with electric field gradients (76 atoms, 64 k-points): 45 s on 16 vCPUs (Intel Xeon).", "r²SCAN+rVV10 single point (76 atoms, 64 k-points): 73 s on 16 vCPUs (Intel Xeon).", "Together these used 31 vCPU-minutes."]}}